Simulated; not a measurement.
{"film": "amorphous In–Ga oxide (In:Ga = 3:1)", "defect": "one added H", "method": "Plane-wave PAW DFT in VASP 6.6.1, with the potentials In_d, Ga_d_GW, Zn, O and H, at 450 eV, in a periodic amorphous cell of about 72 metal atoms, made self-consistent at the one k-point (¼, ¼, ¼). Each run begins with a rough one in PBEsol, which in a charged cell gives a BRMIX warning, as it starts from neutral atoms. Every run is a single point at a structure that r²SCAN relaxed in our DFT code, in a cell that a learned potential had quenched. A defect's structure is a minimum from a search about one site. It needn't be the lowest there, nor its charge the stable one. The cell has one defect for about 100 O, and a uniform background cancels any charge. Its O are matched to the perfect film's by the least movement, which also names any vacant site, and a distance from the defect is from the nearest of that site and its H. r²SCAN and LAK are meta-GGAs, and HSE06 is a screened hybrid. A quadrupole coupling, as NMR sees it, is C_Q = eQV_zz/h, where V_zz is the largest principal value in size of the electric field gradient at the nucleus, with the atoms at rest and no spin. η is that tensor's asymmetry, from 0 to 1, and near 1 the sign of C_Q means little. Q is 2.85783 for ²H, −25.58 for ¹⁷O, 772 for ¹¹⁵In, 107 for ⁷¹Ga and 122 for ⁶⁷Zn, in mb (Pyykkö, Mol. Phys. 116, 1328, 2018), the last good to 8%. The cores are frozen, so their polarisation is left out. The atoms described are any H, any hydroxyl's O, the nearest metal to any H on metal and, where electrons are trapped, the nearby metal or pair of metals whose spheres gain most s electrons in r²SCAN. Beside an H, those must also match the metals that hold the electrons in our DFT code. If that leaves no O or no metal, the most changed one is added, which is that within 4 Å whose 1s level the defect moves most, up or down. In, Ga and Zn count as bonded to O within 2.65, 2.35 and 2.5 Å, and to H within 2.45, 2.2 and 2.25, and H to O within 1.3.", "film's_making": "The film is modelled by 8 cubic, periodic and stoichiometric cells of 180 atoms, with no surface and no hydrogen of their own. A learned potential cooled each from a melt, at 10 K/ps from 1,900 to 700 K, at no pressure. r²SCAN relaxed the cells to zero pressure, though a cube keeps a shear stress of about 1 GPa, and aged them: it put a vacancy (neutral, and +2) or a proton at each O, or a hydride beside each metal atom, relaxed, undid that and relaxed again, and kept any form that was over 0.04 eV lower with no O–O or metal–metal bond. A wider search can still find lower ones. A sputtered or ALD film isn't made so, and its structure may differ.", "known_errors": "Against PySCF's r²SCAN with all electrons in 11 small molecules, the gradients at In, Ga and Zn were on average 10 to 12% too small with the usual potentials, and 2 to 4% with semicore ones, which free the next s and p shells. With either they were about 4% too small at O, and 3% too large at H. In four cells of amorphous InGaZnO₄, semicore potentials raised In's by 10%, Ga's by 9% and Zn's by 4%. No value here is corrected for that. In five defects' cells with the usual potentials, a cutoff of 600 eV or four k-points moved an element's in r²SCAN by under 1% on average. No larger cell was tried, and no second code has repeated a film.", "lab_check": "Against seven measured couplings of Zn, Ga and O in crystalline oxides and hydroxides, r²SCAN's median miss was 20%, which misses our bar of 15%, LAK's 20% and HSE06's 18%. r²SCAN's were 20 to 26% too small at three Ga, 43% at the one Zn, and up to 17% too large at three O. With semicore potentials, which we tried afterwards, its median miss was 18%. We found none at In or H, or in a film.", "series": "Quadrupole couplings: added H atoms in amorphous In–Ga oxide (In:Ga = 3:1)", "cell": {"name": "cell 3, site 103", "atoms_with_no_defect": "In54 Ga18 O108", "side_Å": 13.35, "film's_density_g/cm³": 6.51}, "charge": "−1", "hydrogen_is": "H on metal", "atoms_within_4_Å_of_the_defect_or_described_below,_by_their_numbers_in_this_cell,_xyz_in_Å": "H 180: 0.00 0.00 0.00; In 5: 0.14 -1.60 -0.82; In 51: 1.36 1.21 0.61; O 87: -0.34 1.23 2.12; O 141: 0.72 2.07 -1.22; O 127: -0.90 -2.14 1.25; Ga 57: -1.08 -0.67 2.48; O 128: 2.19 -1.74 -0.30; O 122: 0.50 -0.68 -2.73; O 132: -2.51 -0.01 1.42; O 126: -2.01 -1.93 -1.48; Ga 65: 1.21 1.07 -2.74; O 103: 2.22 0.28 2.29; In 48: -3.01 -1.74 0.31; In 4: -2.28 2.10 1.66; In 33: -1.44 2.41 -2.38; O 153: 3.64 0.68 -0.18; O 89: -2.75 2.45 -0.56; O 160: 2.10 3.18 0.99; O 73: 0.37 -3.48 -1.83; O 157: -2.26 0.65 -3.22; O 125: 0.12 -0.90 3.88", "about_this_form": ["This form came from a search for H on metal, which usually isn't the lowest at this charge: in r²SCAN a hydroxyl beside a metal–metal bond is often lower."], "nuclei": [{"nucleus": "²H of atom 180", "is": "an H on metal", "neighbours_(and_how_many_O_each_metal_has)": "In at 1.80 Å (5 O), In at 1.92 Å (5 O); nearest O at 2.48 and 2.51 Å", "C_Q_MHz": {"r²SCAN": 0.064, "LAK": 0.067, "HSE06": 0.066}, "η": {"r²SCAN": 0.24, "LAK": 0.23, "HSE06": 0.24}}, {"nucleus": "¹⁷O of atom 141", "is": "the most changed O within 4 Å", "neighbours_(and_how_many_O_each_metal_has)": "Ga at 1.89 Å (4 O), In at 2.12 Å (5 O), In at 2.35 Å (7 O), In at 2.48 Å (6 O)", "from_the_defect_Å": 2.51, "in_the_perfect_film": "Ga at 1.92 Å (4 O), In at 2.07 Å (5 O), In at 2.24 Å (6 O)", "moved_from_there_Å": 1.45, "in_the_perfect_film_in_r²SCAN": {"C_Q_MHz": 2.78, "η": 0.8}, "C_Q_MHz": {"r²SCAN": 2.94, "LAK": 2.7, "HSE06": 3.11}, "η": {"r²SCAN": 0.54, "LAK": 0.6, "HSE06": 0.52}}, {"nucleus": "¹¹⁵In of atom 5", "is": "the nearest metal to an H on metal", "neighbours": "O at 2.12, 2.15, 2.15, 2.27 and 2.38 Å; H at 1.80 Å; nearest metal In at 3.30 Å", "from_the_defect_Å": 1.8, "in_the_perfect_film": "O at 2.11, 2.18, 2.20, 2.22, 2.24 and 2.34 Å; nearest metal Ga at 3.01 Å", "moved_from_there_Å": 0.21, "in_the_perfect_film_in_r²SCAN": {"C_Q_MHz": -160, "η": 0.41}, "C_Q_MHz": {"r²SCAN": -188, "LAK": -189, "HSE06": -194}, "η": {"r²SCAN": 0.85, "LAK": 0.84, "HSE06": 0.87}}], "other_atoms_within_4_Å": {"columns": "the atom (and its neighbours), its distance from the defect in Å, C_Q in MHz in the perfect film in r²SCAN, the same here in r²SCAN, LAK and HSE06, and η here in r²SCAN", "rows": ["In 51 (5 O and 1 H, was 5 O) 1.92 -259 303 302 317 0.52", "O 87 (In3Ga) 2.48 1.87 2.40 2.36 2.48 0.52", "O 127 (In2Ga2) 2.63 3.28 2.94 2.80 3.07 0.38", "Ga 57 (5 O) 2.79 -27.6 -27.8 -28.1 -28.8 0.40", "O 128 (In3) 2.81 4.51 5.38 5.01 5.66 0.29", "O 122 (In2Ga, was In3Ga) 2.86 2.02 3.94 3.64 4.16 0.27", "O 132 (In3Ga) 2.88 2.42 2.39 2.24 2.47 0.90", "O 126 (In4) 3.16 3.34 3.10 2.90 3.28 0.77", "Ga 65 (4 O) 3.18 21.0 -20.0 -20.0 -20.9 0.31", "O 103 (In4) 3.20 3.44 3.30 3.01 3.52 0.24", "In 48 (6 O) 3.49 221 -234 -232 -245 0.98", "In 4 (5 O) 3.51 -307 -293 -290 -309 0.35", "In 33 (6 O, was 5 O) 3.68 310 249 246 262 0.71", "O 153 (In3Ga) 3.70 2.68 2.90 2.73 3.03 0.56", "O 89 (In4) 3.73 2.28 2.58 2.49 2.65 0.70", "O 160 (In4) 3.94 3.02 1.91 1.76 2.04 0.73", "O 73 (In3Ga) 3.95 1.89 2.51 2.42 2.55 0.24", "O 157 (In4, was In3) 3.99 4.35 -2.93 -2.65 -3.13 0.19", "O 125 (In3Ga, was In2Ga) 3.99 -3.00 -2.55 2.47 -2.63 1.00"]}, "run_times": ["r²SCAN ground state, with core levels and field gradients, in VASP, 2 runs (180 to 181 atoms): 562 to 660 s each on 16 vCPUs (Intel Xeon).", "LAK ground state, with core levels and field gradients, in VASP (181 atoms): 1,243 s on 16 vCPUs (Intel Xeon).", "HSE06 ground state, with core levels and field gradients, in VASP (181 atoms): 2,564 s on 16 vCPUs (Intel Xeon)."]}